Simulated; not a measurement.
{"formula": "ErWO4Cl", "space_group": "C2/m", "property": "electric field gradients and quadrupole couplings", "method": {"name": "r²SCAN", "program": "our DFT code", "known_error": "In our tests on 74 crystals, 83 quadrupole couplings of various elements lay typically 10% from the measured ones, and within 25% four times in five, though small ones can be far off."}, "notes": ["The gradients are for atoms at rest. Vzz is the tensor's principal value of largest size. A coupling is the size of eQVzz/h, for the isotope's tabulated quadrupole moment Q (Stone, IAEA, INDC(NDS)-0833, 2021). A site's number counts its element's sites in the structure's order.", "Spin–orbit coupling is left out, which can move the gradients at and beside W. In our tests it moved some heavy elements' by next to nothing, and Bi's in Bi₂Se₃ by over half.", "We haven't compared a gradient at W with measurement, so the known error doesn't cover it.", "Any hyperfine field from the 4f moments of Er is left out.", "The remaining notes are on the crystal's structure and ground state.", "Er is calculated as trivalent, with its 4f electrons held in the core, so their moment and levels are left out. Its PAW file is pslibrary's, regenerated with an added f projector that was set by agreement with VASP.", "The gap in r²SCAN is usually too narrow, but the 4f levels that are left out, above all Pr's and Tb's, can really lie inside a wide gap, and make the real one narrower still.", "The ground state's values with spin–orbit coupling are our DFT code's without it, plus the changes that VASP finds in r²SCAN, since our DFT code can't add it with our PAW files that hold 4f electrons in the core."], "caution": "Some of these results are doubtful; see the notes after them.", "values": {"sites": {"Er": {"Vzz_1e21_V_per_m2": null}, "W": {"Vzz_1e21_V_per_m2": 18.1, "asymmetry": 0.22}, "O1": {"Vzz_1e21_V_per_m2": -2.22, "asymmetry": 0.88, "isotope": "17O", "quadrupole_coupling_size_MHz": 1.37, "highest_NQR_line_MHz": 0.37}, "O2": {"Vzz_1e21_V_per_m2": 2.52, "asymmetry": 0.78, "isotope": "17O", "quadrupole_coupling_size_MHz": 1.56, "highest_NQR_line_MHz": 0.428}, "O3": {"Vzz_1e21_V_per_m2": -3.25, "asymmetry": 0.76, "isotope": "17O", "quadrupole_coupling_size_MHz": 2.01, "highest_NQR_line_MHz": 0.553}, "Cl": {"Vzz_1e21_V_per_m2": 4.05, "asymmetry": 0.44, "Vzz_axis": "at 37° to its shortest bond (to Er)", "isotope": "35Cl", "quadrupole_coupling_size_MHz": 8.01, "highest_NQR_line_MHz": 4.13}}}, "structure": {"cell": {"a": 10.194, "b": 7.182, "c": 6.809, "beta": 107.72}, "sites": [["Er", "4i", 0.2231, 0, 0.1133], ["W", "4i", 0.3632, 0, 0.733], ["O", "4i", 0.2971, 0, 0.463], ["O", "4i", 0.4549, 0, 0.1928], ["O", "8j", 0.2015, 0.3079, 0.156], ["Cl", "4i", 0.0095, 0, 0.7653]], "relaxed_in": "r²SCAN", "starting_structure": "a calculated one from the Materials Project"}, "ground_state": {"method": "r²SCAN", "program": "our DFT code", "energy_above_hull_meV_per_atom": 0, "magnetic_order_without_4f_moments": "none"}, "notes_on_the_results": {"notes": ["In 10²¹ V/m², Vzz comes out as +10.5 (asymmetry 0.37) at Er. That isn't given as a value, since the 4f electrons are frozen as a round shell, which leaves out their own gradient.", "By Löwdin's projections, Cl's p orbital along the axis of Vzz holds 1.78 electrons, and the two across it 1.87 each on average. These counts move charge from anions to cations, so they compare only between sites with like neighbours, and to about 0.03 electron. In our tests an imbalance of under 0.2 electron followed the gradient poorly.", "Where the asymmetry is near 1, Vzz's sign and axis say little."]}, "run_times": {"this_property": ["Our DFT code, r²SCAN single point with electric field gradients (14 atoms, 180 k-points): 9 s on 16 vCPUs (AMD EPYC).", "Our DFT code, r²SCAN single point (14 atoms, 180 k-points): 9 s on 16 vCPUs (AMD EPYC).", "Together these used 4.8 vCPU-minutes."]}}